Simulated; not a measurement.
{"formula": "Tl4Y3PaTe8", "space_group": "R-3m", "property": "orbital make-up of the electronic states", "method": {"name": "r²SCAN+rVV10, with Löwdin's projections of the states", "program": "our DFT code", "known_error": "In our tests on 61 crystals, our DFT code and VASP agreed within 0.05 eV on a centre and 1 point on a share nine times in ten, but another choice of orbitals often changes a share by 10 to 60% of itself, and typically moves a centre by 0.1 eV, or by 0.3 for an early metal's d and 0.7 for a metal's p."}, "notes": ["Our DFT code projects the states on free atoms' orbitals, made orthogonal by Löwdin's method, and our own script averages over energy, so counts and shares are approximate.", "A shell's centre is the mean energy of the middle 80% of its filled states, over all its element's atoms, and its marks are the means around their 10% and 90% points. Its count includes its share of the bonds, so a formally empty shell has one too.", "In reality the 5f states of Pa are much changed by spin–orbit coupling and by correlation, which are left out, so their figures are only a rough guide.", "Densities of states are of both spins, and are converged to about 5%, except beside narrow peaks and in dips. Those at the Fermi level are averaged over about 0.1 eV, so beside a steep edge they take in its tail.", "The rest of the states lies in shells that aren't named, such as most elements' outer s, or in no orbital, as between the atoms. Most metals' empty p shells aren't projected on, so their neighbours' counts and shares take in part of that weight.", "The d shells of Y and Pa are wide enough to take in part of the neighbours' states, so their weight in the filled states and at the Fermi level can be too high.", "These states are calculated without spin–orbit coupling, which would split Te 5p and Tl 6p.", "The remaining notes are on the crystal's structure and ground state.", "Few compounds of Pa have been made, so a missing competing phase is likelier than usual.", "A partly filled 5f shell has several states in r²SCAN, and a calculation can end in one that is up to 0.1 eV per atom above the lowest, with another gap and another ranking of the magnetic orders. In our tests, r²SCAN's volumes for metals with moments on uranium, plutonium or americium ran from 6% too small to 15% too large.", "The ground state's moments on protactinium are the spins alone, without the orbital moments that spin–orbit coupling brings. The real moments on protactinium, and their order, may be quite different, and in many such metals they vanish.", "r²SCAN+rVV10 can give a metal moments that are too large, or that the real one lacks, and can choose the wrong order."], "caution": "The crystal's structure or ground state is in some doubt; see the notes after the results.", "structure": {"cell": {"a": 8.833, "c": 24.424}, "sites": [["Tl", "3a", 0, 0, 0], ["Tl", "9e", 0.5, 0, 0], ["Y", "9d", 0.5, 0, 0.5], ["Pa", "3b", 0, 0, 0.5], ["Te", "6c", 0, 0, 0.2383], ["Te", "18h", 0.1646, 0.8354, 0.0937]], "relaxed_in": "r²SCAN+rVV10", "starting_structure": "a calculated one from the Alexandria database"}, "values": {"filled_shells": {"Tl 6s": {"electrons_per_atom": 1.9, "centre_eV": -6.12, "lower_mark_eV": -7.3, "upper_mark_eV": -2.5}, "Tl 6p": {"electrons_per_atom": 1.0, "centre_eV": null, "lower_mark_eV": null, "upper_mark_eV": -2.8}, "Y 4d": {"electrons_per_atom": 1.9, "centre_eV": null, "lower_mark_eV": null, "upper_mark_eV": -2.0}, "Pa 6d": {"electrons_per_atom": 2.3, "centre_eV": null, "lower_mark_eV": null, "upper_mark_eV": -2.4}, "Pa 5f": {"electrons_per_atom": 2.0, "centre_eV": -0.65, "lower_mark_eV": -3.0, "upper_mark_eV": -0.1}, "Te 5s": {"electrons_per_atom": 1.7, "centre_eV": -11.93, "lower_mark_eV": -12.7, "upper_mark_eV": -10.6}, "Te 5p": {"electrons_per_atom": 4.5, "centre_eV": -3.43, "lower_mark_eV": -5.2, "upper_mark_eV": -2.3}}, "states_at_the_fermi_level_per_eV_per_atom": 0.18, "mean_states_per_eV_per_atom_in_ranges_from_the_fermi_level": {"−1.5 to 0 eV": 0.095, "−0.3 to 0 eV": 0.41, "0 to 0.3 eV": 0.29, "0 to 1.5 eV": 0.94}, "shares_at_the_fermi_level_percent": {"Pa 5f": 48, "Y 4d": 26, "Pa 6d": 11, "Te 5p": 7, "Tl 6p": 2, "the rest": 4}, "states_at_the_fermi_level_per_eV_per_atom_of_its_element": {"Tl 6s": 0.001, "Tl 6p": 0.017, "Y 4d": 0.25, "Pa 6d": 0.33, "Pa 5f": 1.38, "Te 5s": 0.002, "Te 5p": 0.025}}, "ground_state": {"method": "r²SCAN+rVV10", "program": "our DFT code", "energy_above_hull_meV_per_atom": 26, "magnetic_order": "antiferromagnetic", "kind_of_order_is_decided_in_this_method": false}, "notes_on_the_results": {"notes": ["Part of Tl 6p lies far down, among the s bands, which pull its lower mark down to −12.0 eV, and can pull its centre too, which comes out at −5.37 eV, so neither is given as a value.", "Part of Y 4d lies far down, among the s bands, which pull its lower mark down to −9.9 eV, and can pull its centre too, which comes out at −3.81 eV, so neither is given as a value.", "Part of Pa 6d lies far down, among the s bands, which pull its lower mark down to −11.5 eV, and can pull its centre too, which comes out at −4.46 eV, so neither is given as a value.", "Energies are from the Fermi level, and states are counted down to −12 eV, or −17 for Tl 6s, Tl 6p, Y 4d, Pa 6d, Te 5s and Te 5p. A shell may have gaps between its marks, so its centre is a mean and needn't be a level. Weight in a distant band can pull a mark far out, and the centre too.", "Within 1.5 eV of the Fermi level the density of states, per eV and atom and averaged over about 0.1 eV, is highest (1.45) at the upper end of that range. Unaveraged, it is under 0.002, as in a gap or a very light band, from about −0.92 to −0.32 eV.", "The remaining notes are on the crystal's structure and ground state.", "The magnetic order is undecided, since the lowest states are too close to rank with confidence.", "A distortion to a lower symmetry strains the crystal by up to 0.3%, which is averaged out in the structure that is given.", "The ground state's Fermi level lies about 0.3 eV above a gap of about 0.6 eV, with 4 electrons between them for every 32 atoms. DFT can miss strong correlation in the 5f bands of protactinium, so the real states at the Fermi level may be quite different.", "Spin–orbit coupling takes the ground state's density of states at the Fermi level from 0.18 to 0.22 per eV per atom."]}, "run_times": {"this_property": ["Our DFT code, r²SCAN+rVV10 single point with density of states (32 atoms, 75 k-points, 324-point k-mesh for the density of states, spin-polarised): 18 min on 16 vCPUs (Intel Xeon)."]}}